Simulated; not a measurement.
{"title": "Selective deposition: a molecule's loss from a full layer of AcOH [acetic acid] on bare Cu(111), by H₂O [water]", "notation": "A star marks what is bound to the surface. Where an atom or a bond is called the face's, it may be the layer's.", "scope": "Only a few sorts of loss were searched, and “the by-product” is whatever leaves the layer. The co-reactant has to react within the layer. Any that splits elsewhere on the metal and diffuses in is left out. No other isomer of what leaves was searched.", "series": [{"series": "Selective deposition: a molecule's loss from a layer of AcOH [acetic acid] on each surface, by H₂O [water]", "what_changes": "the surface"}, {"series": "Selective deposition: a molecule's loss from a layer of each inhibitor on bare Cu(111), by H₂O [water]", "what_changes": "the inhibitor"}, {"series": "Selective deposition: a molecule's loss from a layer of AcOH [acetic acid] on bare Cu(111), by each co-reactant", "what_changes": "the co-reactant"}], "method": {"slab": "The slab was cut from the bulk crystal, with 4 atomic layers. The lowest 2 are held at the bulk's places. Its pattern was then repeated in a wider cell. It carries a layer of C₂H₃O₂ from AcOH, held by O–Cu bonds (AcOH → C₂H₃O₂* + ½ H₂), with 10 in the cell, or 6.7 per nm². Learned potentials proposed that packing, and it's full by our own criterion. For each sort of loss up to three molecules were tried, from the half that the potential finds better held (or the nearest pairs, for a disulfide), and the easiest is given. A weaker one may go sooner, and the last ones later. For this record DFT relaxed all but the 54 held atoms of the slab's 178 (Cu₁₀₈C₂₀H₃₀O₂₀), in a periodic cell of 13.08 by 13.08 Å at 120° (1.48 nm²) that is 27.5 Å high.", "dft": "Plane-wave PAW DFT, with a cutoff of 540 eV (around which the plane waves fade out), a 2×2 mesh of k-points shifted from Γ by 0.5 and 0.5 of a step, Gaussian smearing of 0.2 eV and a dipole correction. Each gas is one molecule in a box, at the same cutoff. Structures were converged on r²SCAN+rVV10's own forces, to 0.03 eV/Å unless a doubt says otherwise, by our optimiser, in which a learned potential only chooses the next point. Each energy is then a single point with a search for lower electronic states, magnetic ones included. The values in optB88-vdW, rev-vdW-DF2 and RPBE are such single points on r²SCAN+rVV10's structures, and not those methods' own minima or saddles. RPBE has no dispersion term, so can put a state that dispersion binds, as it does a large adsorbed molecule, far too high.", "search_for_poses": "The bound state is the lowest unreacted one that the searches for reactions met, so only places near the reacting sites were tried.", "search_for_reactions": "The sorts of reaction were chosen by rule, from the molecule's groups and the face's sites. Each was searched with the potential PET-MAD (PET-MAD-S 1.6, learned from r²SCAN without spin), with D3(BJ) added, from many docked starts at a few sites of each kind, by climbing from half-made bonds and by driving them. DFT followed the likeliest paths of the likeliest sorts, going by their tops and by how firmly their products are held. A product is its own path's, and a lower one may lie at another site. A saddle has a negative curvature in DFT, and was followed down on both sides. No barrier was searched for between the gas, the bound state and a path's own start. A lower path, or another reaction altogether, may exist.", "warnings": "The optimiser's points go through the program's interface for dynamics, which can warn of a trajectory's energy whenever the search jumps to an unrelated structure. A real change of electronic state at a given structure shows against its single point, and is then listed as a doubt.", "states": "All of these are r²SCAN+rVV10's, unless a key names another method. An atom's number is its place in the cell, and a bonded neighbour is any atom within about 1.3 times the sum of the covalent radii, which at a saddle can be a mere contact. Energies count from the surface before the step, with any arriving gas far away. An imaginary wavenumber is from DFT's curvature along a direction that the optimiser's model gave, so its size is a lower limit. Where a molecule has no bound empty level, its LUMO is a state of its box. A d band's centre is taken from 10 eV below the Fermi level to 5 eV above. The dipole is the whole cell's, and is positive where its positive end is on top. Lists of vibrations hold the other atoms still, and so can give a smaller imaginary one. Positions are those of the molecule and the atoms that hold it, with the vacuum along +z."}, "known_errors": ["This method's transition states missed our check against measurements: r²SCAN+rVV10 put 18 of 19, mostly of small molecules on silicon and metals, lower against the gas than experiments do, and was off by 0.38 eV on average (76% of their mean size, or 3.7 decades in a rate at 250 °C), and rev-vdW-DF2 by 0.30 eV (59%). A second check judged r²SCAN+rVV10's mean errors by pass marks that we fixed beforehand. Its measurements are mostly of small molecules, and its desorptions mostly of weakly bound ones, near 200 K. The 55 free-energy barriers to desorption from metals were 22% off, mostly too high, which passes, but is no better than guessing one value for all (rev-vdW-DF2 was 30% off, mostly too low, and misses). Without Au and Ag r²SCAN+rVV10's error is 32%, which would miss. The 31 on bare oxides and graphite were 18% off, which passes (rev-vdW-DF2 was 29% off, and misses). The 20 prefactors of desorption were 1.5 decades off, mostly too high, which only just passes, but is no better than guessing one value for all. The 16 free-energy barriers to a first reaction on metals were 26% off, mostly too low, which misses (rev-vdW-DF2 was 26% off, mostly too low, and misses). The 14 free-energy barriers to a layer's decomposition on metals were 51% off, mostly too high, which misses, and is no better than guessing one value for all (rev-vdW-DF2 was 50% off, and misses). The worst was four times too high, in a perfect layer that left its fragments no free site, and 3 more layers gave no value. The 10 chances that a precursor reacts at a collision were 4.2 decades off, too high in 8, which misses, and is no better than guessing one value for all (rev-vdW-DF2 was 4.0 decades off, too high in 8, and misses). About half of those references are our estimates from the dose that saturates a face, whereas the calculation is for its best site. The 12 chances that H₂ or CH₄ reacts at a collision with a metal were 1.6 decades off, too high in 12, which passes (rev-vdW-DF2 was 1.0 decades off, too high in 10, and passes). The 43 full layers' densities were 27% off, which misses. On metals the outcome was right for 42 of 43 molecules that react on heating, and 18 of 27 that leave whole, which misses. Another 5 of its slowest cases hadn't ended. No rate was checked for a precursor of Mo, Ru or Hf, on a native oxide, or for any precursor on a layer.", "Outside the rates, energies are electronic ones, extrapolated to no smearing, with no zero-point, thermal or entropy terms and no spin–orbit coupling. They hold for this slab and coverage, and the slab's size wasn't varied for this case.", "The layer is one small, perfect patch, and its neighbours' rearranging adds noise to every energy. A molecule beside a gap, a step or an earlier loss may go much sooner. One that has made further bonds to the face or to its neighbours, which this layer leaves out, may go much later.", "These are calculated steps on ideal slabs, and no forecast of whether or where a film grows, even where the methods agree. A rule that we built on such steps called 22 of 50 published cases of selective deposition rightly (44%), where always saying “no selectivity” gets 25."], "doubts": ["Some of these results are doubtful; see the notes after them."], "binding": {"value": {"quantity": "adsorption energy, which is negative where it binds. With its sign turned it's the barrier to desorption, if none lies in the way of adsorption", "eV": {"r²SCAN+rVV10": -0.49, "optB88-vdW": -0.3, "rev-vdW-DF2": -0.27, "RPBE": 0.7}, "agreement": "The slab's 3 methods with dispersion agree on the sign, and span 0.22 eV, or 45% of r²SCAN+rVV10's value. RPBE, without dispersion, has the opposite sign to r²SCAN+rVV10."}, "held_by": "1 bond between its O and the face's Cu and 3 hydrogen bonds between its H and the face's O", "shortest_distances_Å": {"its O to the face's Cu": 2.11, "its H to the face's O": 1.7}, "states": {"the surface alone": {"bonded_neighbours_Å": {"Cu84": "O161 1.99, 9 Cu at 2.49 to 2.56", "O153": "C152 1.26, Cu86 1.99"}, "bader_charges_e": {"Cu84": 0.23, "O153": -1.22}, "work_function_eV": 3.41, "d_band_centres_from_the_fermi_level_eV": {"Cu84": -2.68}, "dipole_e_Å": 1.24}, "the free molecule": {"bonded_neighbours_Å": {"O179": "H180 0.96, H181 0.96", "H181": "O179 0.96"}, "bader_charges_e": {"O179": -1.13, "H181": 0.57}, "homo_lumo_gap_eV": {"r²SCAN+rVV10": 7.22}}, "the bound molecule": {"bonded_neighbours_Å": {"Cu84": "O179 2.11, 9 Cu at 2.50 to 2.57", "O153": "C152 1.27, Cu86 2.03", "O179": "H180 0.98, H181 0.99, Cu84 2.11", "H181": "O179 0.99"}, "bader_charges_e": {"Cu84": 0.19, "O153": -1.25, "O179": -1.22, "H181": 0.63, "sum over the atoms from the gas": 0.05}, "work_function_eV": 3.33, "dipole_e_Å": 1.31}}, "vibrations": {"method": "r²SCAN+rVV10, harmonic, with imaginary wavenumbers written as negative", "moving_atoms": "H2O4", "zero_point_energy_less_the_reactants_eV": 0.13, "wavenumbers_per_cm": [3563, 3329, 1613, 1004, 988, 973, 918, 874, 504, 491, 487, 418, 356, 340, 297, 240, 238, 218]}, "positions_Å": "Cu84 0.68 3.78 12.20; Cu86 0.73 1.21 12.21; C152 1.97 0.51 14.73; O153 0.95 1.09 14.22; O179 0.50 3.70 14.30; H180 -0.46 3.69 14.45; H181 0.76 2.77 14.44"}, "reactions": [{"sort": "the group's replacement by the co-reactant", "equation": "C₂H₃O₂* + H₂O → AcOH + OH*", "reacting_bonds": {"where_the_path's_search_began": "at a Cu atom bonded to nine Cu and one O, for the first molecule that was tried", "bonds_to_form": ["H180–O147"], "bonds_to_break": ["O179–H180"], "pairs_that_the_search_drew_together": ["O179–Cu100"], "bonds_free_to_break_or_stay": ["O146–Cu82", "O147–Cu100", "O147–Cu104"]}, "outcome": "One saddle was found on the path.", "doubts": ["Some of these results are doubtful; see the notes after them."], "values": [{"quantity": "barrier, from the bound molecule to the highest saddle", "eV": {"r²SCAN+rVV10": 0.44, "optB88-vdW": 0.43, "rev-vdW-DF2": 0.42, "RPBE": 0.41}, "agreement": "The slab's 3 methods with dispersion span 0.02 eV, or 5% of r²SCAN+rVV10's value."}, {"quantity": "energy of the highest saddle, from the reactants apart", "eV": {"r²SCAN+rVV10": -0.05, "optB88-vdW": 0.13, "rev-vdW-DF2": 0.15, "RPBE": 1.11}, "agreement": "The slab's 3 methods with dispersion disagree on the sign, and span 0.20 eV, about a value near zero. RPBE, without dispersion, has the opposite sign to r²SCAN+rVV10."}, {"quantity": "reaction energy with all the products on the surface, from the reactants apart", "eV": {"r²SCAN+rVV10": -0.43, "optB88-vdW": -0.29, "rev-vdW-DF2": -0.26, "RPBE": 0.56}, "agreement": "The slab's 3 methods with dispersion agree on the sign, and span 0.17 eV, or 40% of r²SCAN+rVV10's value. RPBE, without dispersion, has the opposite sign to r²SCAN+rVV10."}, {"quantity": "reaction energy with the by-product in the gas, from the reactants apart", "eV": {"r²SCAN+rVV10": 0.68, "optB88-vdW": 0.72, "rev-vdW-DF2": 0.58, "RPBE": -0.18}, "agreement": "The slab's 3 methods with dispersion agree on the sign, and span 0.14 eV, or 21% of r²SCAN+rVV10's value. RPBE, without dispersion, has the opposite sign to r²SCAN+rVV10."}, {"quantity": "desorption energy of the by-product, which includes the surface's relaxation afterwards, with no barrier searched for", "eV": {"r²SCAN+rVV10": 1.11, "optB88-vdW": 1.0, "rev-vdW-DF2": 0.83, "RPBE": -0.74}, "agreement": "The slab's 3 methods with dispersion agree on the sign, and span 0.28 eV, or 25% of r²SCAN+rVV10's value. RPBE, without dispersion, has the opposite sign to r²SCAN+rVV10."}], "states": [{"state": "the path's start", "is": "a minimum", "energy_eV": -0.16, "lengths_Å": {"H180–O147": 1.69, "O179–H180": 0.98, "O179–Cu100": 2.63, "O146–Cu82": 1.97, "O147–Cu100": 3.15, "O147–Cu104": 2.02}, "other_bonds_since_the_reactants": "Cu85–O160, Cu97–O168 and Cu101–O179 formed, and Cu96–O168 parted"}, {"state": "the saddle", "is": "a saddle", "energy_eV": -0.05, "lengths_Å": {"H180–O147": 1.46, "O179–H180": 1.02, "O179–Cu100": 2.17, "O146–Cu82": 1.96, "O147–Cu100": 3.38, "O147–Cu104": 2.48}, "angles_deg": {"O179–H180–O147": 160, "Cu100–O147–H180": 48, "Cu104–O147–H180": 79}, "imaginary_wavenumber_per_cm": 81, "bonded_neighbours_Å": {"Cu82": "O146 1.96, 9 Cu at 2.48 to 2.57", "Cu100": "O179 2.17, 9 Cu at 2.47 to 2.57", "Cu104": "9 Cu at 2.48 to 2.57", "O146": "C145 1.26, Cu82 1.96", "O147": "C145 1.27", "O179": "H181 0.99, H180 1.02, Cu101 2.07, Cu100 2.17", "H180": "O179 1.02"}, "bader_charges_e": {"Cu82": 0.23, "Cu100": 0.22, "Cu104": 0.15, "O146": -1.22, "O147": -1.26, "O179": -1.27, "H180": 0.66}, "work_function_eV": 3.3, "dipole_e_Å": 1.33, "other_bonds_since_the_reactants": "Cu85–O160, Cu97–O168 and Cu101–O179 formed"}, {"state": "the path's end", "is": "a minimum", "energy_eV": -0.43, "lengths_Å": {"H180–O147": 1.08, "O179–H180": 1.35, "O179–Cu100": 2.01, "O146–Cu82": 1.99, "O147–Cu100": 3.74, "O147–Cu104": 3.71}, "bonded_neighbours_Å": {"Cu82": "O146 1.99, 9 Cu at 2.48 to 2.54", "Cu100": "O179 2.01, 9 Cu at 2.48 to 2.58", "Cu104": "9 Cu at 2.41 to 2.56", "O146": "C145 1.24, Cu82 1.99", "O147": "H180 1.08, C145 1.29", "O179": "H181 0.98, Cu100 2.01, Cu101 2.02", "H180": "O147 1.08"}, "bader_charges_e": {"Cu82": 0.23, "Cu100": 0.26, "Cu104": 0.12, "O146": -1.26, "O147": -1.24, "O179": -1.22, "H180": 0.65}, "work_function_eV": 3.41, "dipole_e_Å": 1.25, "other_bonds_since_the_reactants": "Cu97–O168 and Cu101–O179 formed"}, {"state": "the surface after the step", "is": "a minimum", "lengths_Å": {"O179–Cu100": 1.94}, "bonded_neighbours_Å": {"Cu82": "9 Cu at 2.43 to 2.52", "Cu100": "O179 1.94, 9 Cu at 2.45 to 2.60", "Cu104": "O179 2.11, 9 Cu at 2.45 to 2.55", "O179": "H181 0.97, Cu100 1.94, Cu101 2.00, Cu104 2.11"}, "bader_charges_e": {"Cu82": 0.04, "Cu100": 0.25, "Cu104": 0.27, "O179": -1.19}, "work_function_eV": 3.44, "dipole_e_Å": 1.22, "other_bonds_since_the_reactants": "Cu85–O160, Cu101–O179 and Cu104–O179 formed"}, {"state": "the leaving gas", "is": "a molecule of C₂H₄O₂", "lengths_Å": {"H180–O147": 0.97}, "bonded_neighbours_Å": {"O146": "C145 1.20", "O147": "H180 0.97, C145 1.36", "H180": "O147 0.97"}, "bader_charges_e": {"O146": -1.23, "O147": -1.15, "H180": 0.59}, "homo_lumo_gap_eV": {"r²SCAN+rVV10": 6.05}}], "vibrations_at_its_top": {"method": "r²SCAN+rVV10, harmonic, with imaginary wavenumbers written as negative", "moving_atoms": "C2H5CuO4", "zero_point_energy_less_the_reactants_eV": 0.07, "wavenumbers_per_cm": [3198, 3151, 3128, 3046, 2729, 1547, 1468, 1454, 1426, 1385, 1338, 1055, 1026, 1001, 949, 928, 837, 716, 658, 593, 500, 477, 425, 304, 247, 231, 204, 188, 180, 174, 167, 135, 125, 120, 101, -76]}, "positions_Å": {"the saddle": "Cu82 -1.48 5.08 12.18; Cu100 -1.47 7.55 12.10; Cu101 0.72 8.74 12.04; Cu104 0.72 6.22 12.19; C144 -0.91 5.07 16.32; C145 -0.74 5.59 14.92; O146 -1.66 5.34 14.11; O147 0.33 6.22 14.64; H148 -0.31 5.63 17.04; H149 -0.56 4.03 16.29; H150 -1.96 5.06 16.61; O179 -0.36 8.39 13.77; H180 -0.01 7.60 14.29; H181 -0.37 9.27 14.22", "the surface after the step": "Cu82 -1.50 5.03 12.03; Cu100 -1.53 7.47 12.09; Cu101 0.70 8.78 12.09; Cu104 0.71 6.24 12.16; O179 -0.18 7.64 13.48; H181 -0.48 8.18 14.22"}, "notes_on_the_results": {"doubts": ["By the adsorbed complex, Cu89–O119 parted too. The energies include that."]}}], "rates": {"about": "Rates are by transition-state theory, from each named method's energies on r²SCAN+rVV10's structures, with a value for each temperature. The spread is the range of the methods' logarithms. rev-vdW-DF2 and optB88-vdW are close kin, so their agreement shows little. Gases are ideal, with their translation, rigid rotation, symmetry number and spin. Calculated vibrations are r²SCAN+rVV10's harmonic ones, of the whole molecule and of the surface's light atoms that it engages. A small imaginary one counts as real, and any under 50 cm⁻¹ is raised to that. Every site is taken to cover 0.2 nm², to match the calculated one, to ignore its neighbours and to trap each molecule that strikes it while it's empty. Desorption follows from that by detailed balance. “At once” marks a constant over kT/h, about 10¹³ s⁻¹, where this theory fails and no spread is given. A reaction's rate is how fast an unreacted site is converted for good, if that were its only reaction. A layer's group that leaves as a molecule counts as lost only once it's in the gas. The rate includes the wait for a molecule, so it can't exceed the collisions, and methods that all reach that limit may still differ on the barrier. Tunnelling, other conformers and a weakly bound molecule's free gliding are left out, so the spread isn't the whole error. These are single steps on an ideal face, and not rates of growth.", "celsius": [150, 250, 350, 450], "gas_pressure_Pa": 10, "log10_collisions_with_a_site_per_second": [4.8, 4.7, 4.7, 4.7], "the_whole_molecule": {"vibrations": "calculated", "entropy_of_adsorption_J_per_mol_K_at_250_C_and_1_bar": -162, "desorption": {"log10_rate_constant_per_second": {"r²SCAN+rVV10": [12.4, "at once", "at once", "at once"], "rev-vdW-DF2": ["at once", "at once", "at once", "at once"], "optB88-vdW": ["at once", "at once", "at once", "at once"]}}, "log10_share_of_sites_taken_if_it_did_not_react": {"r²SCAN+rVV10": [-7.6, -8.6, -9.2, -9.6], "rev-vdW-DF2": [-10.3, -10.7, -11.0, -11.2], "optB88-vdW": [-9.9, -10.4, -10.7, -11.0], "spread": [2.7, 2.1, 1.8, 1.6]}}, "reactions": [{"equation": "C₂H₃O₂* + H₂O → AcOH + OH*", "vibrations": "calculated", "over_its_transition_state_from_the_bound_molecule": {"log10_prefactor_per_second_at_250_C": 12.7, "arrhenius_activation_energy_eV_at_250_C": {"r²SCAN+rVV10": 0.38, "rev-vdW-DF2": 0.36, "optB88-vdW": 0.37}, "log10_rate_constant_per_second": {"r²SCAN+rVV10": [8.1, 9.0, 9.5, 10.0], "rev-vdW-DF2": [8.3, 9.2, 9.7, 10.1], "optB88-vdW": [8.2, 9.1, 9.6, 10.1], "spread": [0.2, 0.2, 0.2, 0.1]}}, "log10_reverse_rate_constant_per_second": {"r²SCAN+rVV10": [8.0, 8.9, 9.5, 9.9], "rev-vdW-DF2": [7.6, 8.6, 9.3, 9.7], "optB88-vdW": [7.5, 8.5, 9.2, 9.7], "spread": [0.5, 0.4, 0.3, 0.2]}, "desorption_of_its_by_product": {"log10_prefactor_per_second_at_250_C": 18.9, "arrhenius_activation_energy_eV_at_250_C": {"r²SCAN+rVV10": 1.07, "rev-vdW-DF2": 0.79, "optB88-vdW": 0.96}, "log10_rate_constant_per_second": {"r²SCAN+rVV10": [6.1, 8.6, 10.2, 11.4], "rev-vdW-DF2": [9.5, 11.3, 12.5, "at once"], "optB88-vdW": [7.5, 9.7, 11.1, 12.2], "spread": [3.4, 2.7, 2.3, null]}}, "log10_chance_that_a_colliding_molecule_reacts_before_it_leaves": {"r²SCAN+rVV10": [-6.2, -4.8, -4.4, -4.3], "rev-vdW-DF2": [-6.8, -6.3, -6.0, -5.7], "optB88-vdW": [-6.8, -6.1, -5.8, -5.6], "spread": [0.6, 1.5, 1.6, 1.4]}, "log10_rate_per_site_per_second": {"r²SCAN+rVV10": [-1.4, -0.1, 0.3, 0.4], "rev-vdW-DF2": [-2.0, -1.6, -1.3, -1.0], "optB88-vdW": [-2.1, -1.4, -1.1, -0.9], "spread": [0.7, 1.5, 1.6, 1.4]}}]}, "notes_on_the_results": {"doubts": ["The face has rearranged under the bound molecule, in that 2 of its Cu–O bonds parted. The binding includes that, and no barrier to it was searched for."]}, "run_times": ["r²SCAN+rVV10 relaxation, with the learned potential PET-MAD choosing the steps, 6 runs (173 to 181 atoms): 198 to 636 s each on 16 vCPUs (AMD EPYC, Intel Xeon).", "r²SCAN+rVV10 single point, with a search for lower electronic states, 9 runs (173 to 181 atoms): 1,468 to 1,851 s each on 16 vCPUs (AMD EPYC).", "r²SCAN+rVV10 relaxation of a molecule in the DFT code, with the learned potential PET-MAD choosing the steps, 2 runs (3 to 8 atoms): 14 to 46 s each on 8 vCPUs (AMD EPYC, Intel Xeon).", "r²SCAN+rVV10 single point of a molecule in the DFT code, with a search for lower electronic states, 2 runs (3 to 8 atoms): 15 to 46 s each on 8 vCPUs (AMD EPYC, Intel Xeon).", "search for the step's paths with the learned potential PET-MAD and D3(BJ) (181 atoms): 8,037 s on 32 vCPUs (AMD EPYC).", "r²SCAN+rVV10 search for saddles and their ends in the DFT code, with the learned potential PET-MAD choosing the steps (181 atoms): 2,032 s on 16 vCPUs (AMD EPYC).", "anneals by molecular dynamics, and relaxations with a learned potential, and not DFT (173 atoms): 59 s on one shared H100.", "rev-vdW-DF2 single point of a molecule in the DFT code, with a search for lower electronic states, 2 runs (3 to 8 atoms): 9 to 40 s each on 8 vCPUs (AMD EPYC, Intel Xeon).", "optB88-vdW single point of a molecule in the DFT code, with a search for lower electronic states, 2 runs (3 to 8 atoms): 16 to 30 s each on 8 vCPUs (AMD EPYC, Intel Xeon).", "RPBE single point of a molecule in the DFT code, with a search for lower electronic states, 2 runs (3 to 8 atoms): 6 to 18 s each on 8 vCPUs (AMD EPYC, Intel Xeon).", "rev-vdW-DF2 single point, with a search for lower electronic states (178 atoms): 975 s on 16 vCPUs (AMD EPYC).", "optB88-vdW single point, with a search for lower electronic states (178 atoms): 799 s on 16 vCPUs (AMD EPYC).", "RPBE single point, with a search for lower electronic states (178 atoms): 1,071 s on 16 vCPUs (AMD EPYC).", "rev-vdW-DF2 single points on 4 structures in the DFT code, with a search for lower electronic states (181 atoms): 3,662 s on 16 vCPUs (AMD EPYC).", "optB88-vdW single points on 4 structures in the DFT code, with a search for lower electronic states (181 atoms): 4,096 s on 16 vCPUs (AMD EPYC).", "RPBE single points on 4 structures in the DFT code, with a search for lower electronic states (181 atoms): 4,134 s on 16 vCPUs (Intel Xeon).", "r²SCAN+rVV10 force constants by finite differences in the DFT code, 7 runs (173 to 181 atoms): 1,066 to 4,358 s each on 16 vCPUs (AMD EPYC).", "r²SCAN+rVV10 force constants by finite differences in the DFT code, 2 runs (3 to 8 atoms): 57 to 311 s each on 8 vCPUs (AMD EPYC)."]}